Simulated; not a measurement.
{"formula": "Rb3ThNp2S6", "space_group": "C2/m", "property": "relaxed structure and formation energy", "method": {"name": "r²SCAN+rVV10", "program": "dft", "known_error": "On compounds of Pa to Cm in our tests, with or without rVV10, it missed over 50 measured formation enthalpies by 0.07 to 0.08 eV per atom and 147 volumes by 2.2% on average."}, "notes": ["A learned potential took the relaxation's first steps, and DFT finished it. No distortion of lower symmetry was looked for, except any that an order of spins or orbitals brings, so the crystal may be unstable against one.", "The values with spin–orbit coupling rest on a further run, with no atom moved and the spins started along c. All the others leave it out. With Pa to Cm we haven't tested the coupling's effect on the formation energy against measurement, and it can differ much between functionals and between programs.", "The hull is built from a list of measured and predicted phases of these elements, in the same method. Most of those were relaxed by a learned potential and then loosely by DFT, which in a few left the potential's cell as it was.", "In our tests the cohesive energies of Th to Cm missed by up to 1 eV per atom.", "The states at the Fermi level are averaged over about 0.1 eV.", "A label such as Rb1 counts that element's sites, in the structure's order.", "The formation energy is relative to bcc Rb, fcc Th, α-Np and orthorhombic S₈.", "Our list of phases has no other structure of this formula, so none was compared.", "A partly filled 5f shell has several states in r²SCAN, and a calculation can end in one that is up to 0.1 eV per atom above the lowest, with another gap and another ranking of the magnetic orders. In our tests, r²SCAN's volumes for metals with moments on uranium, plutonium or americium ran from 6% too small to 15% too large.", "The moments on neptunium are the spins alone, without the orbital moment, which opposes the spin and is usually as large or larger. The real moments on neptunium, and their order, may be quite different, and in many such metals they vanish.", "Thorium and neptunium have no stable isotopes, so this crystal is radioactive.", "r²SCAN+rVV10 can give a metal moments that are too large, or that the real one lacks, and can choose the wrong order."], "values": {"formation_energy_eV_per_atom": -1.93, "energy_above_hull_meV_per_atom": 22, "cohesive_energy_eV_per_atom": 5.02, "band_gap_eV": 0.0, "states_at_fermi_level_per_eV_per_atom": 0.36, "unenhanced_sommerfeld_coefficient_mJ_per_K2_per_mol_of_atoms": 0.86, "density_g_per_cm3": 5.64, "volume_Å3_per_atom": 28.32, "magnetic_order": "antiferromagnetic", "kind_of_order_is_decided_in_this_method": true, "net_moment_μB_per_formula_unit": 0.0, "formation_energy_with_spin_orbit_eV_per_atom": -1.867, "band_gap_with_spin_orbit_eV": 0.0, "states_at_fermi_level_with_spin_orbit_per_eV_per_atom": 0.5, "dimensions_of_bonding": 3, "is_polar": false, "nearest_neighbours_Å": {"Th–S": 2.82, "Np–S": 2.84, "Rb–S": 3.3}, "neighbours": {"Rb1": "6 S (4 at 3.30 and 2 at 3.32 Å) [RbS₆ octahedron, angles 77 to 103°]", "Rb2": "6 S (2 at 3.30, 2 at 3.31 and 2 at 3.32 Å) [RbS₆ octahedron, angles 77 to 103°]", "Th": "6 S at 2.82 Å [ThS₆ octahedron, angles 86 to 94°]", "Np": "6 S (4 at 2.84 and 2 at 2.85 Å) [NpS₆ octahedron, angles 86 to 94°]", "S1": "1 Th at 2.82 Å, 2 Np at 2.85 Å and 3 Rb (2 at 3.31 and 1 at 3.32 Å)", "S2": "1 Th at 2.82 Å, 2 Np at 2.84 Å and 3 Rb (2 at 3.30 and 1 at 3.32 Å)"}, "lowest_mixture_of_other_formulas": [{"formula": "Rb2ThS3", "space_group": "C2/m", "share_of_atoms": 0.5, "formation_energy_eV_per_atom": -1.954, "structure_is_from": "Alexandria"}, {"formula": "RbNpS2", "space_group": "R-3m", "share_of_atoms": 0.333, "formation_energy_eV_per_atom": -1.922, "structure_is_from": "Alexandria"}, {"formula": "NpS", "space_group": "Fm-3m", "share_of_atoms": 0.167, "formation_energy_eV_per_atom": -2.008, "structure_is_from": "the Materials Project"}], "energy_above_that_mixture_meV_per_atom": 22}, "structure": {"cell": {"a": 7.16, "b": 12.439, "c": 8, "beta": 107.46}, "sites": [["Rb", "2a", 0, 0, 0], ["Rb", "4g", 0, 0.3325, 0], ["Th", "2d", 0, 0.5, 0.5], ["Np", "4h", 0, 0.167, 0.5], ["S", "4i", 0.2355, 0, 0.6999], ["S", "8j", 0.2319, 0.3345, 0.7]], "relaxed_in": "r²SCAN+rVV10", "before_relaxation": {"source": "a calculated one from the Alexandria database", "space_group": "C2/m", "cell": {"a": 7.183, "b": 12.441, "c": 8.084, "beta": 107.22}, "sites": [["Rb", "2a", 0, 0, 0], ["Rb", "4g", 0, 0.3331, 0], ["Th", "2d", 0, 0.5, 0.5], ["Np", "4h", 0, 0.1667, 0.5], ["S", "4i", 0.2305, 0, 0.6946], ["S", "8j", 0.232, 0.3328, 0.6945]]}}, "notes_on_the_results": {"notes": ["Through its 6 S, Th shares edges with 6 Np. Through its 6 S, Np shares edges with 3 Th and 3 Np. That count leaves out Rb.", "Its Fermi level lies about 0.4 eV above a gap of about 0.9 eV, with 2 electrons between them for every 24 atoms. DFT can miss strong correlation in the 5f bands of neptunium, so the real states at the Fermi level may be quite different."]}, "run_times": {"relaxation_and_ground_state": ["The learned potential PET-OMat, first guess at the structure, which DFT may not use (12 atoms): 9 s on 4 vCPUs (AMD EPYC).", "r²SCAN+rVV10 single point (12 atoms, 30 k-points, spin-polarised): 4.2 min on 4 vCPUs (AMD EPYC).", "r²SCAN+rVV10 single point, 17 runs (spin-polarised): from 24 s (24 atoms, 50 k-points, light settings) to 4.9 min (24 atoms, 48 k-points, light settings) on 16 vCPUs, summing to 30 min.", "r²SCAN+rVV10 single point (24 atoms, 147 k-points, spin-polarised): 6.5 min on 32 vCPUs (AMD EPYC).", "r²SCAN+rVV10 relaxation (12 atoms, 108 k-points, spin-polarised, 6 steps): 2.8 min on 16 vCPUs (AMD EPYC).", "r²SCAN+rVV10 relaxation (24 atoms, 75 k-points, spin-polarised, 4 steps): 9.3 min on 32 vCPUs (AMD EPYC).", "r²SCAN+rVV10 relaxation, with its SCF unconverged (24 atoms, 75 k-points, spin-polarised): 3.3 min on 16 vCPUs (Intel Xeon).", "r²SCAN+rVV10 single point, with its SCF unconverged (24 atoms, 147 k-points, spin-polarised): 5.4 min on 16 vCPUs (AMD EPYC).", "r²SCAN+rVV10 single point with band energies, with its SCF unconverged, 2 runs (24 atoms, 147 k-points, bands at 117 k-points, spin-polarised): 5.0 to 20 min each on 16 vCPUs.", "r²SCAN+rVV10 single point with band energies (24 atoms, 147 k-points, bands at 117 k-points, spin-polarised): 9.0 min on 32 vCPUs (AMD EPYC).", "r²SCAN+rVV10 single point with density of states (24 atoms, 36 k-points, 288-point k-mesh for the density of states, spin-polarised): 11 min on 16 vCPUs (Intel Xeon).", "r²SCAN+rVV10+SOC single point with density of states (24 atoms, 36 k-points, 288-point k-mesh for the density of states): 42 min on 16 vCPUs (Intel Xeon).", "Together these used 45 vCPU-hours."]}}